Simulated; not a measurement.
{"material": "amorphous Ge₅Te₇₅Se₂₀", "nominal_atomic_percent": {"Ge": 5.0, "Se": 20.0, "Te": 75.0}, "how_its_cells_were_made": "A learned potential (a NEP) cooled 6 melts of about 100 atoms (starting temperature 1200 K) at 0.7 K/ps, under 0.3 GPa, and another, PET-MAD, annealed them. VASP, in r²SCAN+rVV10 without spin, then relaxed each glass's atoms and volume at 0 K. The melts were cooled under a load, which was chosen to bring six trial glasses near their measured densities. So fast a quench leaves more disorder than a real glass has, and the composition may really crystallise or unmix.", "cell": "Number 3 of 6. One cell's values scatter about the glass's.", "atoms_in_the_cell": {"Ge": 5, "Se": 20, "Te": 75}, "structure": {"method": "A learned potential's quench, last relaxed in r²SCAN+rVV10 by our DFT code.", "cubic_cell_side_angstrom": 15.231, "positions_angstrom": {"Ge": [[3.03, 3.1, 10.4], [1.89, 7.85, 12.52], [4.37, 0.3, 10.3], [4.54, 12.54, 5.0], [1.62, 11.34, 5.19]], "Se": [[3.74, 8.07, 13.99], [4.3, 5.13, 10.83], [3.75, 10.27, 5.16], [12.67, 12.43, 8.64], [0.74, 3.7, 9.92], [3.12, 1.39, 12.03], [0.97, 9.98, 12.98], [0.59, 6.15, 13.63], [10.87, 9.56, 3.07], [2.35, 13.58, 4.82], [12.89, 6.92, 3.38], [0.44, 13.11, 1.06], [6.63, 0.0, 11.05], [4.13, 1.96, 8.6], [5.83, 12.45, 2.95], [10.22, 15.04, 12.94], [0.66, 11.32, 7.36], [1.78, 7.13, 10.27], [2.71, 3.82, 2.67], [0.13, 14.8, 9.67]], "Te": [[4.34, 0.47, 1.37], [15.06, 10.24, 3.6], [14.5, 1.72, 0.6], [6.02, 13.55, 6.86], [12.84, 8.32, 12.62], [4.61, 4.66, 14.93], [1.38, 3.44, 6.41], [11.3, 1.51, 3.28], [6.68, 14.95, 2.7], [7.02, 2.93, 3.08], [10.99, 5.64, 13.63], [7.62, 12.06, 12.3], [1.32, 9.3, 1.45], [8.11, 7.19, 4.16], [14.07, 0.5, 6.53], [6.34, 3.02, 13.67], [4.13, 6.81, 2.71], [8.4, 12.15, 14.97], [12.58, 4.36, 4.93], [0.35, 3.89, 3.97], [9.0, 7.99, 10.84], [14.33, 10.16, 11.22], [1.33, 13.07, 11.21], [12.72, 4.96, 10.58], [5.91, 10.95, 8.79], [7.86, 1.49, 9.36], [14.99, 8.84, 7.32], [9.7, 10.83, 10.81], [9.83, 13.25, 3.34], [14.74, 2.86, 11.98], [12.91, 4.44, 0.09], [6.82, 6.24, 1.55], [3.43, 11.1, 1.72], [9.17, 8.97, 14.71], [10.43, 2.46, 13.19], [7.11, 6.03, 7.93], [11.12, 12.69, 5.78], [5.54, 8.91, 1.5], [12.77, 9.64, 15.08], [12.01, 12.19, 14.45], [5.59, 6.42, 5.35], [1.33, 7.65, 5.34], [3.39, 13.25, 9.43], [14.33, 6.44, 1.37], [11.15, 6.48, 8.74], [8.93, 3.97, 6.86], [7.28, 7.83, 13.01], [3.31, 12.15, 14.15], [3.09, 8.96, 9.07], [7.24, 2.13, 5.77], [10.49, 3.14, 10.48], [14.5, 13.4, 14.1], [12.03, 9.9, 8.83], [9.71, 3.76, 2.87], [5.15, 10.09, 13.15], [8.9, 8.25, 6.78], [5.06, 14.2, 13.99], [8.74, 14.97, 15.09], [11.92, 2.23, 6.76], [3.93, 1.98, 3.85], [5.72, 8.24, 9.69], [11.9, 0.58, 0.74], [8.63, 10.77, 3.16], [10.86, 13.67, 9.99], [0.48, 0.14, 2.51], [12.81, 6.69, 6.49], [2.0, 4.0, 13.93], [2.79, 5.85, 6.89], [6.67, 4.24, 11.14], [9.13, 14.63, 7.96], [13.56, 14.23, 4.3], [7.48, 10.81, 6.5], [11.45, 9.8, 5.63], [13.41, 0.65, 10.79], [9.75, 6.56, 0.77]]}}, "density": {"method": "The volume that VASP's r²SCAN+rVV10 gave after the learned potential's quench.", "known_error": "It was about 4% under the measured density in 32 chalcogenide glasses and films.", "g_per_cm3": 5.41}, "thermal_conductivity": {"method": "Calculated by the harmonic theory of Allen and Feldman, in r²SCAN+rVV10 without spin, by our plane-wave PAW DFT code. That relaxed the cell's atoms again at its volume, to 0.003 eV/Å, and found its force constants by perturbation theory, at 300 eV and Γ. They were interpolated to 4×4×4 wavevectors, with the long-ranged forces of the Born charges. A mode's diffusivity sums its couplings to the others by the heat flux, and we gave that sum's delta function a Gaussian's standard deviation of 0.26 meV, which is four spacings of the lower half of the modes. The modes have Bose–Einstein statistics, and the structure is frozen at every temperature. Anharmonicity, the long free paths of sound waves, any electrons' heat and a film's interfaces are left out.", "known_error": "It usually reads low, and it failed its check on changes. For about 35 chalcogenide glasses and films at room temperature, it gave a median of about 0.75 of the measured value, and 0.6 to 1.15 for eight in ten. Most bulk selenides read about 0.7, as did Ge₂Sb₂Te₅, the best-measured film, while one laboratory's films and two Te-rich glasses mostly read high. It followed the changes among bulk Ge–Ga–Se glasses, but among like tellurides it did worse than assuming none. Other temperatures are unchecked, and many such glasses soften or crystallise below 600 K.", "cautions": ["Some of these results are doubtful; see the notes after them."], "at_300_k_w_per_m_k": 0.137, "along_x_y_and_z_at_300_k_w_per_m_k": [0.14, 0.144, 0.125], "by_temperature_w_per_m_k": {"100 K": 0.13, "150 K": 0.134, "200 K": 0.135, "250 K": 0.136, "300 K": 0.137, "400 K": 0.137, "500 K": 0.137, "600 K": 0.137}, "notes_on_the_results": {"cautions": ["In this cell, some interpolated modes away from Γ are imaginary, and are left out."]}}, "dielectric_response": {"method": "Perturbation theory in r²SCAN+rVV10 by our DFT code, on one shifted k-point, with the ions' part from the harmonic modes at Γ. One soft mode can dominate that part in a cell.", "known_error": "These weren't checked against measurements, and defect levels in a quenched cell's gap can inflate them. In 99 chalcogenide cells the electronic constant was a median 6% above that of a method in VASP, and the static one 9%. In this cell, the program warned that the k-points may be too few for this response.", "electronic_dielectric_constant": 18.5, "static_dielectric_constant": 37.7, "mean_born_charges_e": {"Ge": 2.61, "Se": -1.54, "Te": 0.24}}, "run_times": ["r²SCAN+rVV10 relaxation, perturbation theory with a field and Allen–Feldman sums in our DFT code (100 atoms): 3,521 s on 16 vCPUs (AMD EPYC)."]}